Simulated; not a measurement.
{"formula": "FeS2", "space_group": "Pa-3", "property": "the elastic constants, and the bulk, shear and Young's moduli, in a hybrid", "method": {"name": "small strains in a hybrid, starting from the crystal as relaxed in PBE0", "program": "dft", "run_in": "PBE0", "as_run": ["The DFT code strained the relaxed crystal in PBE0. Its stresses are corrected for a coarse k-mesh by runs of r²SCAN."], "in_general": "The crystal is strained slightly along each independent direction, in the hybrid that relaxed it and its own magnetic order. Each cell's atoms are relaxed on a coarse k-mesh, and r²SCAN's change of stress on a fine one corrects for that, except in a magnetic or correlated insulator, or where a strain nearly closes r²SCAN's gap. The moduli are Hill's means at 0 K. The DFT code relaxes the crystal and each strained cell's atoms, and gives the stresses. Our own scripts combine them and fit the constants."}, "notes": ["The DFT code strained the relaxed crystal in PBE0. Its stresses are corrected for a coarse k-mesh by runs of r²SCAN."], "values": {"bulk_modulus_in_GPa": 132, "shear_modulus_in_GPa": 140, "Young's_modulus_in_GPa": 310}, "structure": {"cell": {"a": 5.424}, "sites": [["Fe", "4a", 0, 0, 0], ["S", "8c", 0.3887, 0.3887, 0.3887]], "relaxed_in": "PBE0", "starting_structure": "a measured one from the Crystallography Open Database"}, "notes_on_the_results": {"notes": ["Elastic constants in GPa (atoms relaxed under strains of about 1%): C₁₁ = 367, C₁₂ = 14.9, C₄₄ = 120.", "A polycrystal, by Hill's mean: bulk modulus 132 GPa, shear modulus 140 GPa, Young's modulus 310 GPa, Poisson's ratio 0.11.", "Held at the hybrid's lattice and not its own, and with its atoms relaxed, r²SCAN gives a bulk modulus of 147 GPa and a shear modulus of 140 GPa."]}, "run_times": {"this_calculation": ["r²SCAN relaxation in a fixed cell for the elastic constants (12 atoms, 108 k-points, 4 steps): 25 s on 4 vCPUs (Intel Xeon).", "r²SCAN relaxation in a fixed cell for the elastic constants, 2 runs (12 atoms, 108 k-points, 5 steps): 34 s each on 16 vCPUs (AMD EPYC).", "PBE0 relaxation in a fixed cell for the elastic constants, 2 runs (12 atoms, 32 k-points, 4 steps): 63 s to 2.5 min each on 16 vCPUs (AMD EPYC).", "r²SCAN single point for the elastic constants, 4 runs (12 atoms): from 8 s (32 k-points) to 18 s (108 k-points) on 4 vCPUs, summing to 49 s.", "Together these used 80 vCPU-minutes."]}}